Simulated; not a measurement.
{"formula": "AgGa3Al", "space_group": "P6_3mc", "property": "relaxed structure and formation energy", "method": {"name": "r²SCAN", "program": "dft", "known_error": "On alloys and other crystals with few anions or none in our tests, it missed measured formation enthalpies by 0.05 eV per atom and volumes by 1.5% on average. Its competing phases and elements may have used any of our builds. Put on one zero, their energies agreed within 0.13 meV per atom in nine of ten, but about one magnetic run in fifty ended in another state."}, "notes": ["A learned potential took the relaxation's first steps, and DFT finished it. No distortion of lower symmetry was looked for, except any that an order of spins or orbitals brings, so the crystal may be unstable against one.", "The hull is built from a list of measured and predicted phases of these elements, in the same method. Most of those were relaxed by a learned potential and then loosely by DFT, which in a few left the potential's cell as it was.", "In our tests the cohesive energies of 22 transition metals missed by 0.4 eV per atom on average, and a compound carries its elements' errors in proportion.", "The states at the Fermi level are averaged over about 0.1 eV.", "A label such as Ga1 counts that element's sites, in the structure's order.", "The formation energy is relative to fcc Ag, α-Ga and fcc Al.", "Our list of phases has no other structure of this formula, so none was compared."], "values": {"formation_energy_eV_per_atom": 0.082, "energy_above_hull_meV_per_atom": 99, "cohesive_energy_eV_per_atom": 2.91, "band_gap_eV": 0.0, "states_at_fermi_level_per_eV_per_atom": 0.32, "unenhanced_sommerfeld_coefficient_mJ_per_K2_per_mol_of_atoms": 0.76, "density_g_per_cm3": 6.72, "volume_Å3_per_atom": 17.01, "magnetic_order": "none", "dimensions_of_bonding": 3, "is_polar": true, "nearest_neighbours_Å": {"Ga–Al": 2.79, "Ag–Ga": 2.83}, "neighbours": {"Ag": "6 Ga (3 at 2.83 and 3 at 2.85 Å) and 6 Ag at 2.94 Å [cuboctahedron]", "Ga1": "3 Ag at 2.85 Å and 9 Ga (3 at 2.89 and 6 at 2.94 Å) [cuboctahedron]", "Ga2": "3 Al at 2.79 Å, 3 Ag at 2.83 Å and 6 Ga at 2.94 Å [cuboctahedron]", "Ga3": "3 Al at 2.82 Å and 9 Ga (3 at 2.89 and 6 at 2.94 Å) [anticuboctahedron]", "Al": "6 Ga (3 at 2.79 and 3 at 2.82 Å) and 6 Al at 2.94 Å [cuboctahedron]"}, "lowest_mixture_of_other_formulas": [{"formula": "Ga", "share_of_atoms": 0.6}, {"formula": "AgAl", "space_group": "Pmmn", "share_of_atoms": 0.4, "formation_energy_eV_per_atom": -0.043, "structure_is_from": "Alexandria"}], "energy_above_that_mixture_meV_per_atom": 99}, "structure": {"cell": {"a": 2.939, "c": 22.727}, "sites": [["Ag", "2b", "1/3", "2/3", 0], ["Ga", "2a", 0, 0, 0.1009], ["Ga", "2b", "1/3", "2/3", 0.4006], ["Ga", "2b", "1/3", "2/3", 0.704], ["Al", "2a", 0, 0, 0.3031]], "relaxed_in": "r²SCAN", "before_relaxation": {"source": "a calculated one from the Alexandria database", "space_group": "P6_3mc", "cell": {"a": 2.953, "c": 23.565}, "sites": [["Ag", "2b", "1/3", "2/3", 0], ["Ga", "2a", 0, 0, 0.0983], ["Ga", "2b", "1/3", "2/3", 0.4024], ["Ga", "2b", "1/3", "2/3", 0.701], ["Al", "2a", 0, 0, 0.3041]]}}, "notes_on_the_results": {"notes": ["No moments survive from a start with parallel spins."]}, "run_times": {"relaxation_and_ground_state": ["The learned potential PET-MAD, first guess at the structure, which DFT may not use (10 atoms): 10 s on 4 vCPUs (Intel Xeon).", "r²SCAN single point, 4 runs (10 atoms): from 12 s (288 k-points, light settings) to 22 s (288 k-points, spin-polarised, light settings) on 4 vCPUs (AMD EPYC), summing to 68 s.", "r²SCAN relaxation, 2 runs (10 atoms): 11 s (338 k-points, 5 steps) and 20 s (867 k-points, 8 steps) on 16 vCPUs (AMD EPYC).", "r²SCAN single point with band energies (10 atoms, 338 k-points, bands at 122 k-points): 11 s on 16 vCPUs (AMD EPYC).", "Together these used 16 vCPU-minutes."]}}